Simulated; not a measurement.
{"formula": "Ba3SrZn2W2O12", "space_group": "R3m", "property": "point defect", "of": {"defect": "O vacancy", "site": ["O", "9b", 0.1745, 0.8255, 0.0816]}, "method": {"name": "HSE06 supercell at one k-point, with the atoms held where r²SCAN left them after a search in PBEsol, and corrected for its size", "program": "VASP 6.6.1, with our DFT code for the band gap and the permittivities, and pydefect 0.10.1 for the correction", "known_error": "Seven anion vacancies' levels were 0.5 eV from measured ones on average."}, "notes": ["In such a compound of W, HSE06's gap may be too wide as well as too narrow, and the levels' depths err with it.", "The remaining notes are on the crystal's structure and ground state.", "In a wide-gap oxide of Ti, V, Nb, Ta, Mo or W, the gap in r²SCAN is typically 0 to 15% below the measured edge of absorption, by our tests."], "caution": "Some of these results are doubtful; see the notes after them.", "values": {"host_band_gap_eV": 4.48, "stable_charges": [2, 0], "further_charges_may_be_stable": true, "transition_levels": [{"charges": "+2/0", "above_valence_band_eV": 3.62, "below_conduction_band_eV": 0.87}]}, "structure": {"cell": {"a": 5.716, "c": 27.984}, "sites": [["Ba", "3a", 0, 0, 0], ["Ba", "3a", 0, 0, 0.2499], ["Ba", "3a", 0, 0, 0.4997], ["Sr", "3a", 0, 0, 0.7498], ["Zn", "3a", 0, 0, 0.1246], ["Zn", "3a", 0, 0, 0.6251], ["W", "3a", 0, 0, 0.3756], ["W", "3a", 0, 0, 0.8739], ["O", "9b", 0.1576, 0.8424, 0.8339], ["O", "9b", 0.1599, 0.8401, 0.3362], ["O", "9b", 0.1745, 0.8255, 0.0816], ["O", "9b", 0.1748, 0.8252, 0.5806]], "relaxed_in": "r²SCAN", "starting_structure": "a calculated one from the Materials Project"}, "ground_state": {"method": "r²SCAN", "program": "our DFT code", "energy_above_hull_meV_per_atom": 6, "magnetic_order": "none"}, "notes_on_the_results": {"notes": ["Charges from +2 to 0 were calculated, in a supercell of 60 atoms whose images lie 9.9 Å apart. There, at one mean-value k-point, away from Γ, VASP relaxed nine defect structures with PBEsol, and then, with r²SCAN, the best at each charge that the defect held. A relaxation stops, often at its first step in the second functional, once it is predicted to gain under 4 meV more in the first or 8 meV in the second, and that gain is counted. One that runs out of steps may have up to 50 meV left. The size correction (after Kumagai and Oba) uses a static permittivity of 34 to 36 by axis. Of three sites it is on the one that is lowest at a charge of +2, by 0.08 and 0.15 eV in PBEsol. Its other charges were started only there, and on another site its levels may differ. Of the four sites that O has, only three were calculated.", "VASP then ran HSE06 on three of the defect's structures and on the perfect cell, with the atoms held. Those are the states that were stable in r²SCAN or might become so, and the hybrid hasn't tested any other charge. The valence-band top is the perfect cell's highest level, moved by r²SCAN's step from its k-point to the true top, and the gap of 4.5 eV is HSE06's by our DFT code. These values leave out spin–orbit coupling, which narrows the ground state's gap by 0.09 eV.", "As the Fermi level rises through the gap, the defect's charge goes from +2 to 0. (+2/0) lies 3.62 eV above the valence-band top and 0.87 eV below the conduction-band bottom. It takes more than one electron at once, but there the charge +1 lies 0.09 eV higher, so near that a negative U isn't shown. No negative state was found to be stable in the gap.", "Counting from the valence-band top, the study from r²SCAN's energies, in the same gap, has (+2/0) at 3.60 eV.", "At a charge of +2, its nearest W (at first 1.92 Å away) moves about 0.2 Å outwards, and its nearest Zn (at first 2.10 Å away) moves about 0.15 Å outwards. At a charge of 0, its nearest W (at first 1.92 Å away) moves by under 0.05 Å on average, and its nearest Zn (at first 2.10 Å away) moves about 0.8 Å inwards.", "No run was made at a negative charge, since the search stops where PBEsol shows no level of the defect's own for more electrons, so such a state isn't ruled out."]}, "run_times": {"this_property": ["Our DFT code, r²SCAN single point (20 atoms, 32 k-points): 15 s on 4 vCPUs (Intel Xeon).", "Our DFT code, HSE06 single point with band energies (20 atoms, 25 k-points, bands at 3 k-points): 63 s on 16 vCPUs (AMD EPYC).", "Our DFT code, r²SCAN single point with band energies (20 atoms, 108 k-points, bands at 4 k-points): 24 s on 4 vCPUs (Intel Xeon).", "Our DFT code, r²SCAN DFPT Γ-point phonons, permittivity and Born charges with their ground state (20 atoms, 32 k-points, further k-points of its own for the field's response): 41 s on 16 vCPUs (AMD EPYC).", "pydefect, finite-size charge corrections, 10 runs: 2 s each on 4 vCPUs, summing to 20 s.", "Its runs, timed or not, include those on the perfect crystal, and the semilocal search for the defect's structures."]}}